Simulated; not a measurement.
{"formula": "LiMnBr3", "space_group": "P2_1/m", "property": "magnetic ordering temperature, exchange couplings and magnons", "method": {"name": "r²SCAN+U+rVV10 (U = 1.7 eV on Mn) fit to collinear orders' energies, with a classical Monte Carlo", "program": "The DFT code and UppASD 6.0.2", "known_error": "On oxides and fluorides with a U it was mostly too low, and came within a quarter of the measured ordering temperature for 7 of 9 in our first test but only 1 of 11 in a second, where it gave 0.1 to 2 times the measured one, and it was far too high for a ferromagnetic iodide."}, "notes": ["These values belong to the calculated collinear order, which may well not be the real one, and another order would have others.", "The couplings are from the energies of collinear orders, with the relaxed crystal held. 21 runs were made, in cells of up to 30 atoms. The k-meshes have 40 to 120 points.", "The model leaves out anisotropy, which can hold a collinear order against a small gain.", "The Curie–Weiss temperature is much rougher than an ordering temperature, and can have the wrong sign where couplings compete.", "A coupling's neighbours are the number of such pairs that an atom of its first site has, on average.", "With the same couplings, quantum spins S would have mean-field and Curie–Weiss temperatures (S + 1)/S times as large as these classical ones.", "With a U the couplings and magnons may still be too strong. Classical spins order too low, which can hide that in the temperature.", "The remaining notes are on the crystal's structure and ground state.", "In our tests on five chlorides and bromides, the gap in r²SCAN with a U was up to 1.5 eV too narrow.", "r²SCAN+U+rVV10 can choose the wrong magnetic order, or give one to a crystal that really has none."], "caution": "Some of these results are doubtful; see the notes after them.", "values": {"neel_temperature_K": null, "mean_field_temperature_K": null, "curie_weiss_temperature_K": -13, "model_keeps_the_order": false, "magnon_bandwidth_meV": null, "mean_spins_with_what_they_induce_μB": {"Mn": 5.0}, "chief_couplings": [{"pair": "Mn–Mn", "distance_Å": 3.92, "neighbours": 2, "spins": "opposed", "J_meV": -1.09}, {"pair": "Mn–Mn", "distance_Å": 4.23, "neighbours": 2, "spins": "half opposed", "J_meV": 0.19}, {"pair": "Mn–Mn", "distance_Å": 6.28, "neighbours": 2, "spins": "half opposed", "J_meV": -0.03}, {"pair": "Mn–Mn", "distance_Å": 6.81, "neighbours": 2, "spins": "parallel", "J_meV": 0.01}, {"pair": "Mn–Mn", "distance_Å": 6.97, "neighbours": 4, "spins": "half opposed", "J_meV": -0.09}, {"pair": "Mn–Mn", "distance_Å": 7.83, "neighbours": 2, "spins": "parallel", "J_meV": -0.23}, {"pair": "Mn–Mn", "distance_Å": 7.86, "neighbours": 4, "spins": "opposed", "J_meV": -0.16}, {"pair": "Mn–Mn", "distance_Å": 10.01, "neighbours": 2, "spins": "half opposed", "J_meV": -0.04}]}, "structure": {"cell": {"a": 6.812, "b": 3.917, "c": 9.41, "beta": 90.28}, "sites": [["Li", "2e", -0.0775, 0.25, 0.2826], ["Mn", "2e", 0.5856, 0.25, 0.6895], ["Br", "2e", 0.2647, 0.25, 0.4996], ["Br", "2e", 0.5814, 0.25, 0.1712], ["Br", "2e", 0.9104, 0.25, 0.8271]], "relaxed_in": "r²SCAN+U+rVV10 (U = 1.7 eV on Mn)", "starting_structure": "a calculated one from the Alexandria database"}, "ground_state": {"method": "r²SCAN+U+rVV10", "program": "dft", "energy_above_hull_meV_per_atom": 38, "magnetic_order": "antiferromagnetic"}, "notes_on_the_results": {"notes": ["They are fitted to E = −Σ J e·e over pairs of unit vectors, so a positive J favours parallel spins. There are 9 couplings, out to 10.0 Å, which take in those of longer bonds. The fit misses the energies by 0.01 meV per spin, where those energies span 2.9 meV per spin.", "All of one atom's couplings add up to: Mn +2.39 meV. In such a sum each counts as positive where it favours this order. In the model, parallel spins lie 2.9 meV per spin above this order, with the structure held.", "Cooled in UppASD, the model ends in a spiral or canted state, 0.05 meV per spin below this order. That gain is 3.7% of the cooled state's energy. In that state the Mn–Mn pairs at 4.23 Å that are opposed in this order have a mean cosine of +0.20, and the Mn–Mn pairs at 6.97 Å that are parallel in this order have a mean cosine of −0.18.", "In a classical Monte Carlo (UppASD) the cooled state orders at 4.0 K, against 9.6 K in mean field. Since that state isn't the collinear order that was calculated, neither of its temperatures is given as a value. In one direction its order has next to no stiffness, since its layers or chains are hardly coupled or since couplings cancel, and a lone layer or chain of such spins never quite orders. So the Monte Carlo's figure is only an estimate: the temperature at which the order spreads across the finite sample that was simulated, or across one of its layers. Whether and where the real crystal orders would depend on its anisotropy and on quantum fluctuations, which are left out.", "The remaining notes are on the crystal's structure and ground state.", "The crystal's relaxation moved far from the starting structure."]}, "run_times": {"this_property": ["r²SCAN+U+rVV10 single point, 18 runs (spin-polarised): from 30 s to 6.5 min (both of those: 20 atoms, 60 k-points) on 4 vCPUs (Intel Xeon), summing to 49 min.", "r²SCAN+U+rVV10 single point, 3 runs (30 atoms, 45 k-points, spin-polarised): 46 to 87 s each on 16 vCPUs (Intel Xeon), summing to 3.2 min.", "UppASD, classical Heisenberg Monte Carlo temperature scan with the model's ground state (4 spins and 40 couplings per cell, supercells of some thousands of spins): 60 s on 16 vCPUs (AMD EPYC).", "Together these used 4.4 vCPU-hours."]}}